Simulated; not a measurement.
{"formula": "Hg2Ga2IBr", "space_group": "Pmc2_1", "property": "Bader charges", "method": {"name": "r²SCAN+rVV10, with Bader's analysis of the density", "program": "our DFT code", "known_error": "In our tests on over 100 crystals, our DFT code's and VASP's mean charges of an element differed by 0.01 e in the median, and by about 0.3 e at most, in perchlorates, where our DFT code's match a calculation with all the electrons."}, "notes": ["Sites are numbered by element in the order of the structure's list, and are given only where an element's atoms differ by 0.05 e or more.", "A Bader charge is not an oxidation state: in a salt it's usually smaller, and in an alloy it also counts how the atoms share the space.", "Our own script averages the atoms' charges, and gives any maximum of the density on a bond between two like atoms of a non-metal or metalloid to those atoms.", "The values leave out spin–orbit coupling.", "The remaining notes are on the crystal's structure and ground state.", "With spin–orbit coupling a gap in r²SCAN+rVV10 is usually too narrow, so it needn't be nearer the real one than the gap without."], "caution": "The crystal's structure or ground state is in some doubt; see the notes after the results.", "structure": {"cell": {"a": 4.334, "b": 9.259, "c": 9.037}, "sites": [["Hg", "2a", 0, 0.1385, 0], ["Hg", "2b", 0.5, 0.1825, 0.242], ["Ga", "2a", 0, 0.1607, 0.462], ["Ga", "2b", 0.5, 0.5031, 0.6741], ["I", "2a", 0, 0.5001, 0.918], ["Br", "2b", 0.5, 0.1819, 0.6716]], "relaxed_in": "r²SCAN+rVV10", "starting_structure": "a calculated one from the Alexandria database"}, "values": {"mean_charges_e": {"Hg": -0.03, "Ga": 0.57, "I": -0.49, "Br": -0.6}, "charges_of_unlike_sites_e": {"Hg1": 0.01, "Hg2": -0.06}, "mean_basin_volumes_Å3": {"Hg": 32.2, "Ga": 20.9, "I": 40.0, "Br": 35.0}}, "ground_state": {"method": "r²SCAN+rVV10", "program": "our DFT code", "energy_above_hull_meV_per_atom": 123, "magnetic_order": "none"}, "notes_on_the_results": {"notes": ["The remaining notes are on the crystal's structure and ground state.", "Started from a learned potential's guess instead, DFT relaxes the crystal into another form, with space group Pmc2_1 and 28.81 Å³ per atom, which is 26 meV per atom lower, and which the energy above the hull doesn't count.", "At its size, the gap in r²SCAN+rVV10 is typically 20 to 40% too narrow, by our tests, and can be under half the real one."]}, "run_times": {"this_property": ["Our DFT code, r²SCAN+rVV10 single point with Bader charges (12 atoms, 108 k-points): 83 s on 4 vCPUs (Intel Xeon)."]}}